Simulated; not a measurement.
{"title": "Pb in place of Si, by its depth in H-covered Si(111)", "sort": "surface segregation", "process": "epitaxy on Si from the vapour, or its doping, pretreatment or contamination", "equation": "Pb (deep) + Si (shallow) → Pb (shallow) + Si (deep)", "surface": "H-covered Si(111): unreconstructed. Each dangling bond bears H.", "series": [{"series": "surface segregation, as the dopant changes (crystal: Si; face: (111); cover: H)", "what_changes": "the dopant", "here": "Pb"}, {"series": "surface segregation, as the face changes (dopant: Pb; crystal: Si; cover: H)", "what_changes": "the face", "here": "(111)"}, {"series": "surface segregation, as the crystal changes (dopant: Pb; face: (111); cover: H)", "what_changes": "the crystal", "here": "Si"}], "method": {"slab": "The slab has 12 atomic layers, and was built at the bulk's r²SCAN+rVV10 lattice constants. Its lowest two layers are held, as is the underside's ending of H. The top's reconstruction and cover were chosen, and weren't tested against others. The dopant was relaxed from the lattice's sites. No other form, such as an interstitial, was searched for. For this record DFT relaxed all but the 27 held atoms of the slab's 126 (PbSi₁₀₇H₁₈), in a periodic cell of 11.53 by 11.53 Å at 120° (1.15 nm²) that is 32.5 Å high.", "dft": "Plane-wave PAW DFT in our DFT code, with a cutoff of 510 eV (around which the plane waves fade out), a 2×2 mesh of k-points shifted from Γ by 0.5 and 0.5 of a step, Gaussian smearing of 0.02 eV and a dipole correction. Structures were converged on r²SCAN+rVV10's own forces, to 0.03 eV/Å unless a doubt says otherwise, by our optimiser, in which a learned potential only chooses the next point. Each energy is then a single point with a search for lower electronic states, magnetic ones included. The values in HSE06-D3(BJ), rev-vdW-DF2 and RPBE are such single points on r²SCAN+rVV10's structures, and not those methods' own minima or saddles. RPBE has no dispersion term, so can put a state that dispersion binds, as it does a large adsorbed molecule, far too high.", "search": "Each slab was relaxed by DFT from the built lattice, with no search for rebuilt forms, so a lower form may exist."}, "known_errors": ["This sort of step missed our check against measurements. Against 6 measured segregation enthalpies on Si(001) and Ge(001), r²SCAN+rVV10 was off by 0.29 eV on average (53% of their mean size), and too low in 4. On the same structures the error was 0.30 eV (53%) in HSE06-D3(BJ), 0.26 eV (47%) in rev-vdW-DF2, 0.28 eV (51%) in RPBE. Of 9 differences over 0.3 eV between those cases, r²SCAN+rVV10 had the right sign in 8, and was off by 0.39 eV (72%) on average. The references are all one laboratory's, from growth that may not have reached equilibrium, and no compound was checked.", "On our structures, mostly of non-metals, VASP's single points repeated 133 of r²SCAN+rVV10's barriers to 0.008 eV on average (1% of their mean size), and 159 reaction energies to 0.012 eV (1%). A finer k-mesh moved such values by under 0.01 eV on average (under 1%), and by 0.17 eV at most.", "Segregation energies can depend more on the k-mesh than that average, where the dopant gives a carrier. A dopant can also give its carrier to the surface's own states, and its energy then needn't have levelled off by the deep reference's layer.", "Energies are electronic ones, extrapolated to no smearing, with no zero-point, thermal or entropy terms and no spin–orbit coupling. They hold for this slab and coverage, and the slab's size wasn't varied for this case."], "values": [{"quantity": "segregation energy to the top atomic layer", "definition": "The neutral slab's energy with the Pb atom there, less that with it in the eighth atomic layer, so it's negative where the shallower site is favoured. There is one Pb atom to 115 Å² of the face, so neither state is the dilute bulk's. In a covered site the Pb atom starts bonded to that site's H.", "eV": {"r²SCAN+rVV10": 0.17, "HSE06-D3(BJ)": 0.22, "rev-vdW-DF2": 0.14, "RPBE": 0.13}, "agreement": "The slab's 3 methods with dispersion agree on the sign, and span 0.08 eV, or 47% of r²SCAN+rVV10's value. RPBE, without dispersion, has the same sign as r²SCAN+rVV10."}, {"quantity": "segregation energy to the second atomic layer", "definition": "As for the value before, at this site.", "eV": {"r²SCAN+rVV10": -0.07, "HSE06-D3(BJ)": 0.0, "rev-vdW-DF2": -0.08, "RPBE": -0.07}, "agreement": "The slab's 3 methods with dispersion span 0.08 eV. RPBE, without dispersion, has the same sign as r²SCAN+rVV10."}, {"quantity": "segregation energy to the third atomic layer", "definition": "As for the value before, at this site.", "eV": {"r²SCAN+rVV10": -0.13, "HSE06-D3(BJ)": -0.1, "rev-vdW-DF2": -0.14, "RPBE": -0.14}, "agreement": "The slab's 3 methods with dispersion agree on the sign, and span 0.04 eV, or 31% of r²SCAN+rVV10's value. RPBE, without dispersion, has the same sign as r²SCAN+rVV10."}, {"quantity": "segregation energy to the fourth atomic layer", "definition": "As for the value before, at this site.", "eV": {"r²SCAN+rVV10": -0.03, "HSE06-D3(BJ)": -0.02, "rev-vdW-DF2": -0.03, "RPBE": -0.03}, "agreement": "The slab's 3 methods with dispersion agree on the sign, and span 0.01 eV."}], "states": {"about": "All of these are r²SCAN+rVV10's, unless a key names another method. An atom's number is its place in the cell, and a bonded neighbour is any atom within about 1.3 times the sum of the covalent radii, which at a saddle can be a mere contact. Bader's charges are left out where their basins were doubtful, and on a slab with covalent bonds between like atoms, where their signs can mislead. Löwdin's are on another scale, and are too positive by the electrons that their orbitals miss, as their mean shows. A slab's gap and edges are those of the whole thin slab at its k-points, surface states and underside included, so they aren't the material's own. Those points omit Γ, so they can overstate even the slab's gap, and serve only to compare states. The dipole is the whole cell's, and is positive where its positive end is on top.", "each": [{"state": "Pb in the top atomic layer", "formula": "PbSi₁₀₇H₁₈", "forms_relaxed_by_dft": 1, "bonded_neighbours_Å": {"Pb5": "H125 1.77, Si14 2.58, Si18 2.58, Si17 2.58"}, "loewdin_charges_e": {"Pb5": 0.19, "mean of all atoms": 0.04}, "gap_eV": {"r²SCAN+rVV10": 1.04, "HSE06-D3(BJ)": 1.45}, "band_edges_from_the_vacuum_eV": {"r²SCAN+rVV10": {"highest_filled": -4.92, "lowest_empty": -3.88}, "HSE06-D3(BJ)": {"highest_filled": -5.14, "lowest_empty": -3.69}}, "dipole_e_Å": -0.03, "positions_Å": "Pb5 1.92 5.55 24.21; Si14 1.93 3.19 23.17; Si17 -0.12 6.73 23.17; Si18 3.97 6.72 23.17; H125 1.93 5.54 25.98"}, {"state": "Pb in the second atomic layer", "formula": "PbSi₁₀₇H₁₈", "forms_relaxed_by_dft": 1, "bonded_neighbours_Å": {"Pb14": "Si5 2.56, Si1 2.56, Si2 2.56, Si23 2.65"}, "loewdin_charges_e": {"Pb14": 0.08, "mean of all atoms": 0.04}, "gap_eV": {"r²SCAN+rVV10": 1.06, "HSE06-D3(BJ)": 1.47}, "band_edges_from_the_vacuum_eV": {"r²SCAN+rVV10": {"highest_filled": -4.89, "lowest_empty": -3.83}, "HSE06-D3(BJ)": {"highest_filled": -5.11, "lowest_empty": -3.64}}, "dipole_e_Å": 0.01, "positions_Å": "Si1 -0.22 2.09 24.10; Si2 4.08 2.08 24.10; Si5 1.92 5.80 24.10; Pb14 1.93 3.32 23.45; Si23 1.93 3.33 20.80"}, {"state": "Pb in the third atomic layer", "formula": "PbSi₁₀₇H₁₈", "forms_relaxed_by_dft": 1, "bonded_neighbours_Å": {"Pb23": "Si32 2.58, Si28 2.58, Si31 2.58, Si14 2.62"}, "loewdin_charges_e": {"Pb23": 0.07, "mean of all atoms": 0.04}, "gap_eV": {"r²SCAN+rVV10": 1.03, "HSE06-D3(BJ)": 1.43}, "band_edges_from_the_vacuum_eV": {"r²SCAN+rVV10": {"highest_filled": -4.86, "lowest_empty": -3.83}, "HSE06-D3(BJ)": {"highest_filled": -5.07, "lowest_empty": -3.64}}, "dipole_e_Å": 0.0, "positions_Å": "Si14 1.93 3.33 23.63; Pb23 1.92 3.33 21.01; Si28 1.93 0.95 20.01; Si31 -0.13 4.51 20.01; Si32 3.98 4.51 20.01"}, {"state": "Pb in the fourth atomic layer", "formula": "PbSi₁₀₇H₁₈", "forms_relaxed_by_dft": 1, "bonded_neighbours_Å": {"Pb31": "Si26 2.56, Si22 2.56, Si23 2.57, Si40 2.58"}, "loewdin_charges_e": {"Pb31": 0.07, "mean of all atoms": 0.04}, "gap_eV": {"r²SCAN+rVV10": 1.02, "HSE06-D3(BJ)": 1.42}, "band_edges_from_the_vacuum_eV": {"r²SCAN+rVV10": {"highest_filled": -4.87, "lowest_empty": -3.84}, "HSE06-D3(BJ)": {"highest_filled": -5.08, "lowest_empty": -3.66}}, "dipole_e_Å": -0.01, "positions_Å": "Si22 -2.08 3.23 20.95; Si23 2.09 3.23 20.96; Si26 0.00 6.84 20.96; Pb31 0.01 4.44 20.07; Si40 0.00 4.44 17.50"}, {"state": "Pb in the eighth atomic layer", "formula": "PbSi₁₀₇H₁₈", "forms_relaxed_by_dft": 1, "bonded_neighbours_Å": {"Pb68": "Si55 2.56, Si59 2.56, Si56 2.56, Si77 2.57"}, "loewdin_charges_e": {"Pb68": 0.07, "mean of all atoms": 0.04}, "gap_eV": {"r²SCAN+rVV10": 1.01, "HSE06-D3(BJ)": 1.41}, "band_edges_from_the_vacuum_eV": {"r²SCAN+rVV10": {"highest_filled": -4.85, "lowest_empty": -3.83}, "HSE06-D3(BJ)": {"highest_filled": -5.06, "lowest_empty": -3.65}}, "dipole_e_Å": 0.0, "positions_Å": "Si55 -0.16 2.12 14.67; Si56 4.02 2.12 14.67; Si59 1.92 5.74 14.67; Pb68 1.93 3.33 13.81; Si77 1.92 3.33 11.24"}]}, "run_times": ["r²SCAN+rVV10 relaxation in our DFT code, with the learned potential PET-MAD choosing the steps, 5 runs (126 atoms): 66 to 166 s each on 16 vCPUs (AMD EPYC, Intel Xeon).", "r²SCAN+rVV10 single point in our DFT code, with a search for lower electronic states, 5 runs (126 atoms): 91 to 268 s each on 16 vCPUs (AMD EPYC, AMD EPYC 9755, Intel Xeon).", "rev-vdW-DF2 single point in our DFT code, with a search for lower electronic states, 5 runs (126 atoms): 100 to 266 s each on 16 vCPUs (AMD EPYC, AMD EPYC 9755, Intel Xeon).", "RPBE single point in our DFT code, with a search for lower electronic states, 5 runs (126 atoms): 129 to 291 s each on 16 vCPUs (Intel Xeon).", "HSE06-D3(BJ) single point in our DFT code, with a search for lower electronic states, 5 runs (126 atoms): 18 to 23 s each on one H100."]}